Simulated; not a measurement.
{"formula": "Cu2CdGeSe4", "space_group": "I-42m", "property": "Seebeck coefficient against doping and temperature", "of": {"carriers": "holes"}, "method": {"name": "Boltzmann equation at a constant relaxation time, on HSE06's bands with spin–orbit coupling, as our own script fitted them to its levels and r²SCAN's", "program": "The DFT code and BoltzTraP2 26.3.1", "known_error": "In our tests on five undoped semimetals at 300 K, it had the wrong sign in two, and missed the measured coefficients by 8 to 79 μV/K, while it gave another, Fe₂VAl, a false gap of about 1 eV. In our tests on 16 doped crystals with gaps under 1 eV in r²SCAN, it missed 66 measured coefficients by 20 μV/K in the median, and nine in ten by under 70."}, "notes": ["BoltzTraP2 interpolated the bands from 145 k-points that symmetry leaves distinct, and misses further points near the edges by about 2 meV.", "Each mass is that of one parabolic band with as many holes and the same conductivity or Seebeck coefficient. Those are of the holes alone, and count the undoped crystal's own among them.", "The values without an axis are for grains of all orientations side by side.", "While one sign of carrier conducts, the coefficient depends on how the relaxation time changes with energy, and not on its length. The second set of values has scattering in proportion to the density of states, which in doped crystals missed measurements by more, nearly always falling short, and sometimes had the wrong sign.", "Doping only moves the Fermi level in the static crystal's bands, which is crude at 10²¹ per cm³. Phonon drag and polarons are left out, and whether the crystal can be so doped or so heated isn't calculated.", "The remaining notes are on the crystal's structure and ground state.", "r²SCAN puts Cu's and Ag's filled d levels too high, so such a compound's gap is typically 0.6 to 1.1 eV too narrow, and can close."], "caution": "Some of these results are doubtful; see the notes after them.", "values": {"net_doping_per_cm3": [1e+18, 1e+19, 1e+20, 1e+21], "seebeck_coefficient_microvolt_per_K": {"300 K": [480, 288, 132, 53], "600 K": [606, 410, 228, 99], "900 K": [544, 483, 294, 137]}, "seebeck_coefficient_with_scattering_by_density_of_states_microvolt_per_K": {"300 K": [396, 208, 74, 26], "600 K": [506, 318, 143, 45], "900 K": [-363, 341, 200, 65]}, "seebeck_coefficient_by_axis_microvolt_per_K": {"a": {"300 K": [483, 291, 133, 55], "600 K": [608, 412, 230, 102], "900 K": [552, 487, 298, 142]}, "c": {"300 K": [475, 283, 129, 50], "600 K": [601, 405, 223, 92], "900 K": [529, 475, 286, 126]}}, "conductivity_over_relaxation_time_1e18_per_ohm_m_s": {"300 K": [0.046, 0.45, 4.1, 37], "600 K": [0.041, 0.41, 3.9, 36], "900 K": [0.043, 0.38, 3.7, 34]}, "conductivity_over_relaxation_time_by_axis_1e18_per_ohm_m_s": {"a": {"300 K": [0.044, 0.43, 4.0, 36], "600 K": [0.04, 0.4, 3.9, 36], "900 K": [0.043, 0.38, 3.7, 35]}, "c": {"300 K": [0.05, 0.48, 4.3, 37], "600 K": [0.042, 0.42, 4.0, 35], "900 K": [0.044, 0.38, 3.7, 33]}}, "undoped_seebeck_coefficient_microvolt_per_K": {"600 K": -475, "900 K": -302}, "undoped_seebeck_coefficient_with_scattering_by_density_of_states_microvolt_per_K": {"600 K": -676, "900 K": -442}, "undoped_seebeck_coefficient_by_axis_microvolt_per_K": {"a": {"600 K": -469, "900 K": -297}, "c": {"600 K": -485, "900 K": -313}}, "undoped_conductivity_over_relaxation_time_1e18_per_ohm_m_s": {"600 K": 0.0013, "900 K": 0.035}, "undoped_conductivity_over_relaxation_time_by_axis_1e18_per_ohm_m_s": {"a": {"600 K": 0.0013, "900 K": 0.034}, "c": {"600 K": 0.0014, "900 K": 0.037}}, "undoped_carriers_of_each_sign_per_cm3": {"600 K": 4900000000000000.0, "900 K": 1.5e+17}, "fermi_level_below_the_valence_band_top_eV": {"300 K": [-0.07, -0.01, 0.08, 0.28], "600 K": [-0.22, -0.1, 0.04, 0.26], "900 K": [-0.39, -0.21, -0.02, 0.23]}, "conductivity_mass_in_electron_masses": {"300 K": [0.61, 0.62, 0.68, 0.77], "600 K": [0.69, 0.69, 0.72, 0.79], "900 K": [0.74, 0.75, 0.76, 0.83]}, "seebeck_mass_in_electron_masses": {"300 K": [0.9, 0.93, 1.1, 1.8], "600 K": [1.2, 1.2, 1.3, 1.8], "900 K": [1.4, 1.4, 1.5, 1.8]}, "highest_power_factor_over_relaxation_time_1e10_W_per_m_K2_s": {"300 K": 10, "600 K": 35, "900 K": 64}, "doping_at_that_power_factor_per_cm3": {"300 K": 9e+20, "600 K": 1e+21, "900 K": 1e+21}, "seebeck_coefficient_at_that_power_factor_microvolt_per_K": {"300 K": 56, "600 K": 99, "900 K": 137}, "with_a_coefficient_of_at_least_100_microvolt_per_K": {"highest_power_factor_over_relaxation_time_1e10_W_per_m_K2_s": {"300 K": 7.7, "600 K": 35}, "doping_at_that_power_factor_per_cm3": {"300 K": 2e+20, "600 K": 1e+21}, "seebeck_coefficient_at_that_power_factor_microvolt_per_K": {"300 K": 100, "600 K": 100}}, "gap_of_these_bands_eV": 0.82}, "structure": {"cell": {"a": 5.774, "c": 11.083}, "sites": [["Cu", "4d", 0, 0.5, 0.25], ["Cd", "2a", 0, 0, 0], ["Ge", "2b", 0, 0, 0.5], ["Se", "8i", 0.2306, 0.2306, 0.3647]], "relaxed_in": "r²SCAN", "starting_structure": "a calculated one from the Materials Project"}, "ground_state": {"method": "r²SCAN", "program": "dft", "energy_above_hull_meV_per_atom": 3, "magnetic_order": "none"}, "notes_on_the_results": {"notes": ["The bands are r²SCAN's, corrected by a fit to HSE06's own levels at 49 k-points. Near the edges the fit misses a point that is left out of it by about 11 meV, on average.", "The bands have a gap of 0.82 eV, against a gap of 0.11 eV in r²SCAN with spin–orbit coupling. HSE06 was made self-consistent on a thin k-mesh, which can widen a narrow gap by about 0.05 eV.", "Within 0.3 eV of their top, the valence bands have maxima at Γ (one valley, shared by 2 bands) and at Γ (one valley, 0.22 eV lower). Near the valence band's top the fit misses one of HSE06's own levels by 32 meV, so a valley there may be only the fit's, and the holes' masses and coefficients may be well off.", "The undoped crystal's own electrons and holes change the coefficient by 10 μV/K or more up to 10¹⁸ per cm³ at 900 K, and the second set's often at heavier doping and lower temperature too. Those values hang on the gap, and on giving electrons and holes the same relaxation time.", "The undoped values hang on the gap, and the coefficient above all on the assumption that electrons and holes have the same relaxation time. At 600 K they hold only for a perfect crystal, since a real one's defects can outnumber so few carriers. At 300 K the gap is too wide for the sums to give them.", "The highest power factor is sought among the dopings of 10¹⁷ to 10²¹ per cm³ that give the coefficient the carriers' own sign, and leave the Fermi level within 0.5 eV of the gap. At 600 and 900 K it is still rising at one of those limits. At 300 and 600 K its coefficient is under 100 μV/K in size, so the carriers' own conduction of heat would leave a poor thermoelectric.", "The remaining notes are on the crystal's structure and ground state.", "Learned potentials relaxed some other structures of this formula and put them higher, and DFT didn't calculate them, so one may still be lower."]}, "run_times": {"this_property": ["r²SCAN+SOC single point with band energies, 5 runs (8 atoms, 5×5×5 k-mesh): from 20 s (bands at 9 k-points) to 1.9 min (bands at 74 k-points) on 16 vCPUs (AMD EPYC), summing to 5.3 min.", "r²SCAN+SOC single point with band energies, 2 runs (8 atoms, 5×5×5 k-mesh): 71 s (bands at 4 k-points) and 81 s (bands at 5 k-points) on 4 vCPUs (AMD EPYC).", "Gaussian-process model of a hybrid's correction to the bands, 4 runs: 1 to 2 s each on 4 vCPUs (AMD EPYC), summing to 6 s.", "HSE06+SOC single point with band energies, 3 runs (8 atoms, 16 k-points, light settings): from 5.2 min (bands at 13 k-points) to 11 min (bands at 18 k-points) on 16 vCPUs (AMD EPYC), summing to 22 min.", "BoltzTraP2, band interpolation and Boltzmann transport (8 atoms, 10 bands, 145 irreducible k-points): 8 s on 4 vCPUs (AMD EPYC).", "BoltzTraP2, band interpolation and search for valleys (8 atoms, 10 bands, 145 irreducible k-points): 13 s on 4 vCPUs (AMD EPYC).", "Together these used 7.5 vCPU-hours."]}}